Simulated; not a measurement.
{"formula": "CaB2O2(OH)4", "space_group": "C2/c", "property": "effective masses", "method": {"name": "r²SCAN without spin–orbit coupling or phonons, as the bare bands' conductivity masses, averaged over each edge's carriers at 300 K", "program": "The DFT code and BoltzTraP2 26.3.1", "known_error": "We have no test on bands as narrow as its holes', whose masses depend strongly on the functional, and whose real carriers often hop as small polarons, while in our tests the electrons' masses of 12 semiconductors were 8% off HSE06's."}, "notes": ["A carrier's mass is the harmonic mean over directions.", "The distance to the next band is the least at one k-point, among the states within 0.1 eV of the edge.", "Coordinates of k are in the reciprocal axes of the conventional cell.", "The remaining notes are on the crystal's structure and ground state.", "The gap in r²SCAN is typically 20 to 30% too narrow, by our tests."], "values": {"electron_mass_mₑ": 0.57, "electron_masses_by_direction_mₑ": {"at 14° from the normal to the bc plane": 0.53, "along b": 0.58, "at 14° from c": 0.59}, "electron_density_of_states_mass_mₑ": 0.56, "effective_density_of_conduction_states_at_300_K_per_cm3": 1e+19, "conduction_bottom_at": "Γ", "distance_to_the_next_conduction_band_eV": 1.3, "hole_mass_mₑ": 3.5, "hole_masses_by_direction_mₑ": {"at 4° from c": 2.1, "along b": 4.4, "at 4° from the normal to the bc plane": 6.9}, "hole_density_of_states_mass_mₑ": 5.3, "effective_density_of_valence_states_at_300_K_per_cm3": 3.1e+20, "valence_top_at": "near k = (0.11, 0, −0.44)", "distance_to_the_next_valence_band_eV": 0.0}, "structure": {"cell": {"a": 10.02, "b": 9.524, "c": 4.42, "beta": 90.97}, "sites": [["Ca", "4e", 0, 0.2101, 0.25], ["H", "8f", 0.1149, 0.4759, 0.369], ["H", "8f", 0.2025, 0.2801, 0.7262], ["B", "8f", 0.2082, 0.0689, 0.8113], ["O", "8f", 0.1429, 0.2007, 0.7061], ["O", "8f", 0.142, 0.4166, 0.1997], ["O", "8f", 0.1669, 0.049, 0.1238]], "relaxed_in": "r²SCAN", "starting_structure": "a measured one from the Crystallography Open Database"}, "ground_state": {"method": "r²SCAN", "program": "dft", "energy_above_hull_meV_per_atom": 0, "magnetic_order": "none"}, "run_times": {"this_property": ["r²SCAN single point with band energies, 5 runs (26 atoms, 40 k-points): from 9 s (bands at 76 k-points) to 16 s (bands at 291 k-points) on 16 vCPUs (AMD EPYC), summing to 66 s.", "r²SCAN single point with band energies (26 atoms, 40 k-points, bands at 5 k-points): 14 s on 4 vCPUs (AMD EPYC).", "BoltzTraP2, band interpolation and Boltzmann transport (26 atoms, 6 bands, 592 irreducible k-points): 28 s on 4 vCPUs (Intel Xeon).", "Together these used 20 vCPU-minutes."]}}